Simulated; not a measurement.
{"formula": "Na2Tl2OsO6", "space_group": "C2/m", "property": "effective masses", "method": {"name": "r²SCAN without spin–orbit coupling or phonons, as the bare bands' conductivity masses, averaged over each edge's carriers at 300 K", "program": "The DFT code and BoltzTraP2 26.3.1", "known_error": "We have no test on the edges of a gap that may lie between d levels, whose masses depend strongly on the functional."}, "notes": ["A carrier's mass is the harmonic mean over directions.", "The distance to the next band is the least at one k-point, among the states within 0.1 eV of the edge.", "Spin–orbit coupling on its heavy atoms can change the masses markedly.", "Coordinates of k are in the reciprocal axes of the conventional cell.", "The remaining notes are on the crystal's structure and ground state.", "The ground state's two gaps alone don't show whether spin–orbit coupling has inverted the bands."], "caution": "Some of these results are doubtful; see the notes after them.", "values": {"electron_mass_mₑ": 0.33, "electron_masses_by_direction_mₑ": {"at 8° from c": 0.12, "at 8° from the normal to the bc plane": 1.9, "along b": 2.6}, "electron_density_of_states_mass_mₑ": 0.83, "effective_density_of_conduction_states_at_300_K_per_cm3": 1.9e+19, "conduction_bottom_at": "zone-boundary point k = (0, 1, 0.5)", "distance_to_the_next_conduction_band_eV": 0.56, "hole_mass_mₑ": 0.17, "hole_masses_by_direction_mₑ": {"at 3° from c": 0.072, "along b": 0.39, "at 3° from the normal to the bc plane": 0.62}, "hole_density_of_states_mass_mₑ": 0.24, "effective_density_of_valence_states_at_300_K_per_cm3": 2.9e+18, "valence_top_at": "Γ", "distance_to_the_next_valence_band_eV": 1.3}, "structure": {"cell": {"a": 5.852, "b": 9.766, "c": 6.213, "beta": 105.82}, "sites": [["Na", "4g", 0, 0.3412, 0], ["Tl", "4h", 0, 0.1732, 0.5], ["Os", "2a", 0, 0, 0], ["O", "4i", 0.1972, 0, 0.801], ["O", "8j", 0.1862, 0.1349, 0.1714]], "relaxed_in": "r²SCAN", "starting_structure": "a calculated one from the Alexandria database"}, "ground_state": {"method": "r²SCAN", "program": "dft", "energy_above_hull_meV_per_atom": 35, "magnetic_order": "none"}, "notes_on_the_results": {"notes": ["Spin–orbit coupling may invert these bands, which would make these masses false.", "The remaining notes are on the crystal's structure and ground state.", "In r²SCAN, a gap as narrow as this crystal's is often half the real one, or less."]}, "run_times": {"this_property": ["r²SCAN single point with band energies, 5 runs (11 atoms, 160 k-points): from 4 s (bands at 107 k-points) to 18 s (bands at 265 k-points) on 16 vCPUs, summing to 46 s.", "BoltzTraP2, band interpolation and Boltzmann transport (11 atoms, 3 bands, 619 irreducible k-points): 12 s on 4 vCPUs (AMD EPYC).", "Together these used 13 vCPU-minutes."]}}